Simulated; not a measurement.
{"formula": "VRu6Ga5", "space_group": "Immm", "property": "optical response and colour of a metal", "method": {"name": "r²SCAN", "program": "dft", "known_error": "In our tests on 21 metals, its reflectance near 633 nm missed the measured one by 4 percentage points in the median, but by 19 to 28 in copper, TiN and AuAl₂, and in an earlier test by 38 in VN."}, "notes": ["The spectrum is that of independent particles, without local fields or spin–orbit coupling. The free electrons' damping isn't calculated, but taken as 0.1 eV. The transitions between bands are smeared by 0.1 eV, and their lifetimes, which would smooth peaks and dips, are left out.", "A reflectance is a flat surface's at normal incidence, and the colour is that of its mirror reflection in daylight. They and ε are means over polarisations. The film is free-standing and has that mean ε, and the sunlight is AM1.5G. The sphere is far smaller than the wavelength, and a value for a range is a mean over photon energy. The dip is the lowest clear local minimum from 390 to 750 nm, and its place is only rough.", "The lowest plasmon is taken as the first energy at which ε₁ rises through zero with an ε₂ under 2, or under 5 if that zero is sharp. The strongest peak of energy loss can lie far higher. Over 8 eV ε₁ often grazes zero, so the plasmon can be many eV wide, and another zero could have counted. Its energy hasn't been tested against measurement."], "values": {"unscreened_plasma_energy_of_free_electrons_eV": 3.98, "least_unscreened_plasma_energy_over_polarisations_eV": 3.14, "polarisation_of_plasmon_and_onset": "along a", "lowest_plasmon_eV": 19.69, "interband_onset_eV": null, "reflectance_percent": {"450 nm": 53, "550 nm": 51, "633 nm": 51, "650 nm": 51}, "permittivity_at_633_nm": {"ε1": 6.3, "ε2": 21}, "dip_in_reflectance": {"wavelength_nm": 720, "reflectance_percent": 50}, "interband_ε2": {"0.5 eV": 65, "0.75 eV": 43, "1 eV": 31, "1.25 eV": 20, "1.5 eV": 19, "2 eV": 21, "3 eV": 20, "5 eV": 8.0}, "colour_CIELAB": {"L*": 77, "a*": 1, "b*": -2, "C*": 2}, "sunlight_absorbed_by_an_opaque_piece_percent": 43, "daylight_through_a_10_nm_film_percent": 21, "width_of_hyperbolic_range_eV": 0.0, "absorption_of_a_small_sphere_in_water_um2_per_um3": {"400 to 700 nm": 11, "700 to 1350 nm": 6.1}, "mean_interband_ε2_from_800_to_2500_nm": 32}, "structure": {"cell": {"a": 4.237, "b": 5.989, "c": 12.694}, "sites": [["V", "2a", 0, 0, 0], ["Ru", "4h", 0, 0.2477, 0.5], ["Ru", "8l", 0, 0.251, 0.1665], ["Ga", "2d", 0.5, 0, 0.5], ["Ga", "4i", 0, 0, 0.3319], ["Ga", "4j", 0.5, 0, 0.1617]], "relaxed_in": "r²SCAN", "starting_structure": "a calculated one from the Alexandria database"}, "ground_state": {"method": "r²SCAN", "program": "dft", "energy_above_hull_meV_per_atom": 0, "magnetic_order": "none"}, "notes_on_the_results": {"notes": ["The free electrons' plasma energy is 3.98 eV (4.5 along a, 4.2 along b and 3.1 along c). The plasmon is given for light polarised along a, where the crystal conducts best. That polarisation's ε₁ first rises through zero at 1.37 eV, but with an ε₂ of 17 that is too damped to count as a plasmon. The lowest zero that is sharp, or has little loss, is the plasmon at 19.69 eV.", "For light polarised along a, the ε₂ of the transitions between bands is already over 1 at 0.3 eV, the lowest energy that is looked at, so no onset is given. A clear window, in which it stays under 1 just above the plasmon, is looked for only where the plasmon lies under 5 eV.", "At 633 nm, depending on the polarisation, it reflects 52% along a, 50% along b and 52% along c, a contrast of 2 points.", "The absorption of a small sphere of it in water has no strong, clear peak between 0.5 and 5 eV, but rises to 66 μm² per μm³ by 5 eV. The sphere's plasmon needs ε₁ near −3.5 and a small ε₂.", "From 7.16 eV to 7.74 eV, ε₁ is negative for one polarisation and positive for another, and that is the widest of several such stretches. But to count as hyperbolic it has to be larger in size than ε₂ in both, and no such range is 0.05 eV wide. Within that stretch it comes nearest at 7.27 eV, where ε is 0.43 + 8.4i along a, −0.06 + 7.7i along b and −0.37 + 7.8i along c."]}, "run_times": {"this_property": ["r²SCAN single point with independent-particle optics (12 atoms, 432 k-points, 175 bands, k·p interpolation between the k-points): 3.2 min on 4 vCPUs (AMD EPYC)."]}}